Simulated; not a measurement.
{"formula": "ScZnGa", "space_group": "P6_3mc", "property": "relaxed structure and formation energy", "method": {"name": "r²SCAN", "program": "dft", "known_error": "On alloys and other crystals with few anions or none in our tests, it missed measured formation enthalpies by 0.05 eV per atom and volumes by 1.5% on average. Its competing phases and elements may have used any of our builds. Put on one zero, their energies agreed within 0.13 meV per atom in nine of ten, but about one magnetic run in fifty ended in another state."}, "notes": ["A learned potential took the relaxation's first steps, and DFT finished it. No distortion of lower symmetry was looked for, except any that an order of spins or orbitals brings, so the crystal may be unstable against one.", "The hull is built from a list of measured and predicted phases of these elements, in the same method. Most of those were relaxed by a learned potential and then loosely by DFT, which in a few left the potential's cell as it was.", "In our tests the cohesive energies of 22 transition metals missed by 0.4 eV per atom on average, and a compound carries its elements' errors in proportion.", "The states at the Fermi level are averaged over about 0.1 eV.", "The formation energy is relative to hcp Sc (ferromagnetic in r²SCAN, unlike the real metal; the moments lower that metal by about 40 meV per Sc atom), hcp Zn and α-Ga."], "values": {"formation_energy_eV_per_atom": -0.617, "energy_above_hull_meV_per_atom": 0, "cohesive_energy_eV_per_atom": 3.4, "band_gap_eV": 0.0, "states_at_fermi_level_per_eV_per_atom": 0.15, "unenhanced_sommerfeld_coefficient_mJ_per_K2_per_mol_of_atoms": 0.36, "density_g_per_cm3": 5.74, "volume_Å3_per_atom": 17.36, "magnetic_order": "none", "dimensions_of_bonding": 3, "is_polar": true, "nearest_neighbours_Å": {"Zn–Ga": 2.52, "Sc–Zn": 2.81}, "neighbours": {"Sc": "6 Zn (3 at 2.81 and 3 at 3.14 Å), 6 Ga (3 at 2.83 and 3 at 3.11 Å) and 2 Sc at 3.33 Å", "Zn": "4 Ga (3 at 2.52 and 1 at 2.78 Å) and 6 Sc (3 at 2.81 and 3 at 3.14 Å)", "Ga": "4 Zn (3 at 2.52 and 1 at 2.78 Å) and 6 Sc (3 at 2.83 and 3 at 3.11 Å)"}, "lowest_mixture_of_other_formulas": [{"formula": "Sc3Zn4Ga2", "space_group": "C2/m", "share_of_atoms": 0.6, "formation_energy_eV_per_atom": -0.527, "structure_is_from": "Alexandria"}, {"formula": "Sc2ZnGa3", "space_group": "P3m1", "share_of_atoms": 0.4, "formation_energy_eV_per_atom": -0.619, "structure_is_by_analogy": true}], "energy_above_that_mixture_meV_per_atom": -53}, "structure": {"cell": {"a": 4.252, "c": 6.652}, "sites": [["Sc", "2a", 0, 0, 0], ["Zn", "2b", "1/3", "2/3", 0.205], ["Ga", "2b", "1/3", "2/3", 0.7871]], "relaxed_in": "r²SCAN", "before_relaxation": {"source": "a calculated one, made by putting other elements into a structure from the Materials Project or the Crystallography Open Database and relaxing it with the learned potential PET-OMat", "space_group": "P6_3mc", "cell": {"a": 4.3, "c": 6.663}, "sites": [["Sc", "2a", 0, 0, 0], ["Zn", "2b", "1/3", "2/3", 0.2092], ["Ga", "2b", "1/3", "2/3", 0.7848]]}}, "notes_on_the_results": {"notes": ["Another structure of this formula, one built by analogy with a form of YZnGa, in space group P6_3/mmc, lies 40 meV per atom above the crystal.", "The relaxed crystal is itself among the listed phases, one from our own calculations.", "No lower state came from starting with parallel spins.", "Its electrons could fill whole bands, but these overlap the next by at least 0.89 eV."]}, "run_times": {"relaxation_and_ground_state": ["The learned potential PET-MAD, first guess at the structure, which DFT may not use (6 atoms): 11 s on 4 vCPUs (AMD EPYC).", "r²SCAN single point, 5 runs (6 atoms): from 7 s (384 k-points, light settings) to 14 s (1,152 k-points) on 4 vCPUs (AMD EPYC), summing to 53 s.", "r²SCAN relaxation (6 atoms, 486 k-points, 6 steps): 17 s on 4 vCPUs (AMD EPYC).", "r²SCAN single point with band energies (6 atoms, 486 k-points, bands at 188 k-points): 16 s on 4 vCPUs (AMD EPYC).", "Together these used 6.5 vCPU-minutes."]}}